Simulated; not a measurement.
{"formula": "Zr2Al", "space_group": "I4/mcm", "property": "relaxed structure and formation energy", "method": {"name": "r²SCAN", "program": "dft", "known_error": "On alloys and other crystals with few anions or none in our tests, it missed measured formation enthalpies by 0.05 eV per atom and volumes by 1.5% on average. Its competing phases and elements may have used one too. Put on one zero, their energies agreed within 0.13 meV per atom in nine of ten, but about one magnetic run in fifty ended in another state."}, "notes": ["A learned potential took the relaxation's first steps, and DFT finished it. No distortion of lower symmetry was looked for, except any that an order of spins or orbitals brings, so the crystal may be unstable against one.", "The hull is built from a list of measured and predicted phases of these elements, in the same method. Most of those were relaxed by a learned potential and then loosely by DFT, which in a few left the potential's cell as it was.", "In our tests the cohesive energies of 22 transition metals missed by 0.4 eV per atom on average, and a compound carries its elements' errors in proportion.", "The states at the Fermi level are averaged over about 0.1 eV.", "The formation energy is relative to ω-Zr (lower in r²SCAN than its usual form) and fcc Al.", "A real form can lie above another if it is made at high pressure or temperature. DFT can also misrank two forms, as r²SCAN puts rutile above anatase, and hcp Co above bcc."], "structure": {"cell": {"a": 6.826, "c": 5.415}, "sites": [["Zr", "8h", 0.1515, 0.6515, 0], ["Al", "4a", 0, 0, 0.25]], "relaxed_in": "r²SCAN", "before_relaxation": {"source": "a calculated one from the Materials Project", "space_group": "I4/mcm", "cell": {"a": 6.847, "c": 5.377}, "sites": [["Zr", "8h", 0.1514, 0.6514, 0], ["Al", "4a", 0, 0, 0.25]]}}, "values": {"formation_energy_eV_per_atom": -0.357, "energy_above_hull_meV_per_atom": 47, "cohesive_energy_eV_per_atom": 5.35, "band_gap_eV": 0.0, "states_at_fermi_level_per_eV_per_atom": 0.94, "unenhanced_sommerfeld_coefficient_mJ_per_K2_per_mol_of_atoms": 2.21, "density_g_per_cm3": 5.51, "volume_Å3_per_atom": 21.02, "magnetic_order": "none", "dimensions_of_bonding": 3, "is_polar": false, "nearest_neighbours_Å": {"Al–Al": 2.71, "Zr–Zr": 2.92}, "neighbours": {"Zr": "11 Zr (1 at 2.92 and 10 at 3.31 to 3.67 Å) and 4 Al at 2.93 Å", "Al": "2 Al at 2.71 Å and 8 Zr at 2.93 Å"}, "lowest_mixture_of_other_formulas": [{"formula": "Zr3Al", "space_group": "Pm-3m", "share_of_atoms": 0.533, "formation_energy_eV_per_atom": -0.309, "structure_is_from": "the Materials Project"}, {"formula": "Zr4Al3", "space_group": "P6/mmm", "share_of_atoms": 0.467, "formation_energy_eV_per_atom": -0.512, "structure_is_from": "the Materials Project"}], "energy_above_that_mixture_meV_per_atom": 47}, "measured": ["Measured on Zr2Al (phase not stated): band gap 0 eV (metallic, no gap).", "Measured on Zr2Al (phase not stated): density 5.654 g/cm³ (X-ray density)."], "notes_on_the_results": {"notes": ["Another structure of this formula, one from the Materials Project in space group P6_3/mmc, lies 36 meV per atom below the crystal. That structure has a formation energy of −0.393 eV per atom and 20.6 Å³ per atom, and is listed with 6 atoms in its primitive cell. On its own mesh of k-points, that structure's gap is zero in r²SCAN. The Materials Project or the COD lists a sample in that space group.", "The relaxed crystal is itself among the listed phases, one from the Materials Project, and the Materials Project or the COD lists a sample in its space group.", "No lower state came from starting with parallel or opposed spins."]}, "run_times": {"relaxation_and_ground_state": ["The learned potential PET-MAD, first guess at the structure, which DFT may not use (6 atoms): 11 s on 4 vCPUs (AMD EPYC).", "r²SCAN single point, 15 runs: from 4 s (6 atoms, 256 k-points, light settings) to 16 s (12 atoms, 128 k-points, spin-polarised, light settings) on 4 vCPUs, summing to 2.1 min.", "r²SCAN single point (12 atoms, 128 k-points, spin-polarised, light settings): 5 s on 16 vCPUs (AMD EPYC).", "r²SCAN relaxation (6 atoms, 7×7×7 k-mesh, 5 steps): 12 s on 4 vCPUs (Intel Xeon Platinum 8488C).", "r²SCAN single point with band energies (6 atoms, 320 k-points, bands at 163 k-points): 6 s on 4 vCPUs (AMD EPYC 9R45).", "Together these used 12 vCPU-minutes."]}}